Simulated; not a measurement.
{"formula": "V2Rh3Ir3", "space_group": "Amm2", "property": "optical response and colour of a metal", "method": {"name": "r²SCAN", "program": "dft", "known_error": "In our tests on 21 metals, its reflectance near 633 nm missed the measured one by 4 percentage points in the median, but by 19 to 28 in copper, TiN and AuAl₂, and in an earlier test by 38 in VN."}, "notes": ["The spectrum is that of independent particles, without local fields or spin–orbit coupling. The free electrons' damping isn't calculated, but taken as 0.1 eV. The transitions between bands are smeared by 0.1 eV, and their lifetimes, which would smooth peaks and dips, are left out.", "A reflectance is a flat surface's at normal incidence, and the colour is that of its mirror reflection in daylight. They and ε are means over polarisations. The film is free-standing and has that mean ε, and the sunlight is AM1.5G. The sphere is far smaller than the wavelength, and a value for a range is a mean over photon energy.", "The lowest plasmon is taken as the first energy at which ε₁ rises through zero with an ε₂ under 2, or under 5 if that zero is sharp."], "values": {"unscreened_plasma_energy_of_free_electrons_eV": 4.85, "least_unscreened_plasma_energy_over_polarisations_eV": 4.71, "polarisation_of_plasmon_and_onset": "none, as they are those of the mean ε", "lowest_plasmon_eV": null, "interband_onset_eV": null, "reflectance_percent": {"450 nm": 71, "550 nm": 70, "633 nm": 68, "650 nm": 68}, "permittivity_at_633_nm": {"ε1": 8.5, "ε2": 61}, "interband_ε2": {"0.5 eV": 62, "0.75 eV": 47, "1 eV": 38, "1.25 eV": 46, "1.5 eV": 56, "2 eV": 60, "3 eV": 32, "5 eV": 8.9}, "colour_CIELAB": {"L*": 87, "a*": -1, "b*": -1, "C*": 2}, "sunlight_absorbed_by_an_opaque_piece_percent": 33, "daylight_through_a_10_nm_film_percent": 6, "width_of_hyperbolic_range_eV": 0.0, "absorption_of_a_small_sphere_in_water_um2_per_um3": {"400 to 700 nm": 5.4, "700 to 1350 nm": 2.1}, "mean_interband_ε2_from_800_to_2500_nm": 47}, "structure": {"cell": {"a": 4.304, "b": 5.401, "c": 9.356}, "sites": [["V", "2a", 0, 0, 0], ["V", "2b", 0.5, 0, 0.3335], ["Rh", "2a", 0, 0, 0.4997], ["Rh", "4e", 0.5, 0.2494, 0.0821], ["Ir", "2b", 0.5, 0, 0.8342], ["Ir", "4d", 0, 0.2483, 0.2497]], "relaxed_in": "r²SCAN", "starting_structure": "a calculated one from the Open Quantum Materials Database"}, "ground_state": {"method": "r²SCAN", "program": "dft", "energy_above_hull_meV_per_atom": 0, "magnetic_order": "none"}, "notes_on_the_results": {"notes": ["The free electrons' plasma energy is 4.85 eV (5.1 along a, 4.7 along b and 4.7 along c). The mean ε₁ first rises through zero at 0.70 eV, but with an ε₂ of 53 that is too damped to count as a plasmon. The mean ε has no plasmon up to 24 eV.", "Up to 8 eV, the mean ε₂ of the transitions between bands has a local peak of 61 at 1.9 eV. It is already over 1 at 0.3 eV, the lowest energy that is looked at, so no onset is given.", "At 633 nm, by axis, ε is −0.72 + 75i along a, 13 + 53i along b and 13 + 55i along c. Depending on the polarisation, it reflects 72% along a, 65% along b and 66% along c, a contrast of 7 points.", "The absorption of a small sphere of it in water has no strong, clear peak between 0.5 and 5 eV, but rises to 43 μm² per μm³ by 5 eV. The sphere's plasmon needs ε₁ near −3.5 and a small ε₂.", "From 1.96 eV to 2.33 eV, ε₁ is negative for one polarisation and positive for another, and that is the widest of several such stretches. But to count as hyperbolic it has to be larger in size than ε₂ in both, and no such range is 0.05 eV wide. Within that stretch it comes nearest at 2.12 eV, where ε is −12 + 64i along a, 8.6 + 54i along b and 9.9 + 56i along c."]}, "run_times": {"this_property": ["r²SCAN single point with independent-particle optics (8 atoms, 576 k-points, 288-point k-mesh for the optics, 140 bands, k·p interpolation between the k-points): 1.8 min on 4 vCPUs (AMD EPYC)."]}}